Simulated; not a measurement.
{"formula": "Co2SeS", "space_group": "P2", "property": "magnetocrystalline anisotropy and orbital moments", "method": {"name": "r²SCAN with spin–orbit coupling, in the projected form, by second variation, summed by tetrahedra, without the spins' canting", "program": "dft", "known_error": "On 20 ferromagnetic metals in our tests, given their measured structures and orders, it had the measured easy direction for 16 and the anisotropy constant within a factor of two for 10, but another order can reverse its sign. r²SCAN has no unique form for spins that can tilt. On 60 random magnets with small cells, in the DFT code but with smearing, older PAW data and coarser k-meshes, the spin–orbit part in its multicollinear form, which we trust less, differed from the projected form's by a median of 21%, and had the other sign for 6."}, "notes": ["The remaining notes are on the crystal's structure and ground state.", "Without a U, r²SCAN+rVV10 can turn an insulating sulfide or selenide with moments into a metal, as r²SCAN did GaV₄S₈ in our tests, though most such metals had no gap in HSE06 either.", "r²SCAN+rVV10 can give a metal moments that are too large, or that the real one lacks, and can choose the wrong order.", "r²SCAN puts the magnetic metals Cr, Fe and Co too low in energy beside many of their compounds, so this crystal's energy above the hull may be too high."], "structure": {"cell": {"a": 3.591, "b": 5.172, "c": 3.772, "beta": 90.3}, "sites": [["Co", "1a", 0, 0, 0], ["Co", "1d", 0.5, 0.0337, 0.5], ["Se", "1b", 0, 0.7337, 0.5], ["S", "1c", 0.5, 0.2551, 0]], "relaxed_in": "r²SCAN+rVV10", "starting_structure": "a calculated one from the Alexandria database"}, "values": {"anisotropy_constant_MJ_per_m3": 1.45, "anisotropy_energy_meV_per_magnetic_atom": 0.32, "easy_axis": "[403]", "hard_axis": "b", "direction_is_clear_of_the_k_point_error": true, "orbital_moments_μB": {"spins along [403]": {"Co2": 0.087, "Co1": 0.093}, "spins along [−0.83 0 1]": {"Co2": 0.072, "Co1": 0.072}}}, "ground_state": {"method": "r²SCAN+rVV10", "program": "dft", "energy_above_hull_meV_per_atom": 126, "magnetic_order": "antiferromagnetic"}, "notes_on_the_results": {"notes": ["In the calculated order, spins are opposed in half of the Co1–Co2 pairs at 2.61 Å and in all of the Co1–Co1 pairs at 3.59 Å. An element's sites are numbered as they come in the structure. The real crystal's pattern can be another.", "Spin–orbit coupling is added to the collinear state by second variation. In r²SCAN the spin moments within atomic spheres are Co2 ±1.66, Co1 ±1.71 μB.", "The easiest direction is [403]. Spins along [−0.83 0 1] cost 0.316 meV per magnetic atom more, and along b, the hardest, 0.487. The barrier between the first two is K = 1.45 MJ/m³, to within about 0.01 from the k-points and how they are summed.", "In meV per magnetic atom, the energy along [−0.83 0 1] less that along [403] is made of +0.276 from spin–orbit coupling in second variation with smearing, −0.003 from removing the smearing and +0.043 from the dipolar fields between the atoms (without a sample's shape). Half the change in each element's spin–orbit energy is Co +0.356, Se −0.090, S +0.008. That splits what two elements cause together equally between them, and would add up to the first part if second order were exact.", "Orbital moments are means over a site's atoms, projected on orthogonalised (Löwdin) atomic orbitals, in second variation, and positive where parallel to the atom's spin.", "The dipolar part is summed over the spin density of the run without spin–orbit coupling. It leaves out each atom's field on itself, taking an atom to be all the points that lie nearest to it. With touching spheres as the atoms, it would be +0.042 meV per magnetic atom, in place of +0.043.", "In its projected form, r²SCAN sees the spin density only along the direction that is being tested, so a tilt of the spins away from that direction has no exchange field. Symmetry lets the spins cant when they lie along some of these directions. The projected form leaves out the energy of that canting, which can exceed the whole anisotropy, and reverse its sign.", "The finest k-mesh has 2,352 points. The directions' energies are summed on it by tetrahedra, which have no smearing but converge more slowly with the k-mesh. The density, the spin and orbital moments and the elements' shares have a Gaussian smearing of 0.1 eV. The PAW data and the cutoff, of 561 eV, are the defaults of the DFT code.", "The anisotropy is for 0 K, and includes the dipolar energy. We haven't tested the orbital moments against measurements. The anisotropy belongs to the distorted crystal, and can be quite different in space group Amm2, with which the relaxation began.", "The remaining notes are on the crystal's structure and ground state.", "The crystal's structure is within 0.1 Å of space group Pmm2.", "The crystal's relaxation began in space group Amm2 with 4 atoms in the primitive cell, and didn't keep that symmetry."]}, "run_times": {"this_property": ["r²SCAN single point (8 atoms, 294 k-points, spin-polarised): 42 s on 8 vCPUs (Intel Xeon).", "NumPy and SciPy, dipolar sum over the spin density: 2 s on 8 vCPUs (Intel Xeon).", "r²SCAN single point with force-theorem magnetic anisotropy, continued from the converged state (8 atoms, 294 k-points, 2,352-point k-mesh for the non-self-consistent bands, spin-polarised): 8.6 min on 8 vCPUs (Intel Xeon).", "Together these used 75 vCPU-minutes."]}}